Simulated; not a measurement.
{"formula": "CsAg2Cl3", "space_group": "Immm", "property": "electric field gradients and quadrupole couplings", "method": {"name": "r²SCAN+rVV10", "program": "dft", "known_error": "In our tests on 74 crystals, 83 quadrupole couplings of various elements lay typically 10% from the measured ones, and within 25% four times in five, though small ones can be far off."}, "notes": ["The gradients are for atoms at rest. Vzz is the tensor's principal value of largest size. A coupling is the size of eQVzz/h, for the isotope's tabulated quadrupole moment Q (Stone, IAEA, INDC(NDS)-0833, 2021). A site's number counts its element's sites in the structure's order.", "The remaining notes are on the crystal's structure and ground state.", "r²SCAN+rVV10 puts Cu's and Ag's filled d levels too high, so such a compound's gap is typically 1 to 2 eV too narrow, and can close."], "values": {"sites": {"Cs": {"Vzz_1e21_V_per_m2": 2.01, "asymmetry": 0.18, "isotope": "133Cs", "quadrupole_coupling_size_MHz": 0.167, "highest_NQR_line_MHz": 0.036}, "Ag": {"Vzz_1e21_V_per_m2": -1.49, "asymmetry": 0.16}, "Cl1": {"Vzz_1e21_V_per_m2": 11.1, "asymmetry": 0.01, "Vzz_axis": "along c (towards a neighbouring Ag)", "isotope": "35Cl", "quadrupole_coupling_size_MHz": 21.9, "highest_NQR_line_MHz": 11.0}, "Cl2": {"Vzz_1e21_V_per_m2": -3.05, "asymmetry": 0.49, "Vzz_axis": "along c", "isotope": "35Cl", "quadrupole_coupling_size_MHz": 6.02, "highest_NQR_line_MHz": 3.13}}}, "structure": {"cell": {"a": 4.416, "b": 5.539, "c": 13.489}, "sites": [["Cs", "2a", 0, 0, 0], ["Ag", "4i", 0, 0, 0.3099], ["Cl", "2c", 0.5, 0.5, 0], ["Cl", "4j", 0.5, 0, 0.2042]], "relaxed_in": "r²SCAN+rVV10", "starting_structure": "a calculated one, made by putting other elements into a structure from the Materials Project or the Crystallography Open Database and relaxing it with the learned potential PET-OMat"}, "ground_state": {"method": "r²SCAN+rVV10", "program": "dft", "energy_above_hull_meV_per_atom": 7, "magnetic_order": "none"}, "notes_on_the_results": {"notes": ["By Löwdin's projections, Cl1's p orbital along the axis of Vzz holds 1.78 electrons, and the two across it 1.88 each on average; Cl2's p orbital along the axis of Vzz holds 1.87 electrons, and the two across it 1.84 each on average. These counts move charge from anions to cations, so they compare only between sites with like neighbours, and to about 0.03 electron. In our tests an imbalance of under 0.2 electron followed the gradient poorly."]}, "run_times": {"this_property": ["r²SCAN+rVV10 single point with electric field gradients (6 atoms, 240 k-points): 23 s on 4 vCPUs (Intel Xeon).", "r²SCAN+rVV10 single point (6 atoms, 240 k-points): 17 s on 4 vCPUs (Intel Xeon).", "Together these used 2.7 vCPU-minutes."]}}